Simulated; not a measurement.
{"formula": "Ga2Se3", "space_group": "I4_1md", "property": "lattice thermal conductivity", "of": {"temperature_K": 600}, "method": {"name": "the phonons' Boltzmann equation with three-phonon, four-phonon and isotope scattering, and wave-like tunnelling between branches, on forces from r²SCAN+rVV10", "program": "The DFT code, phono3py 4.13 and FourPhonon 1.3, with our own scripts for the force constants", "known_error": "In our test of r²SCAN near 300 K on 7 crystals with such strongly damped phonons, it was typically a factor of 1.4 from the measured value, and mostly too low."}, "notes": ["The conductivity is a mean over directions, for the perfect lattice as it is at 0 K, whether or not that survives to this temperature.", "The force constants were fitted to the forces in 128 randomly displaced supercells, with Born charges found by perturbation theory with r²SCAN.", "The strongest bonds set the cubic forces' share, which says little of a loosely held atom.", "The carriers' medians are weighted by the heat that each mode carries, and that of the free path needn't be the product of the other two. These medians follow whichever modes still carry the heat, so more scattering can raise them.", "Branches are counted from the lowest at each wavevector.", "The phonons' mesh has 810 wavevectors, and a listed mode's share of the heat is that of all its equivalent wavevectors together. The modes nearest Γ also stand for the longer waves that the mesh misses, so their shares, and those of the lowest frequencies, depend on the mesh. The four-phonon rates are sampled at random, so the lifetime and share of a mode that is scattered mostly that way can be far off.", "Tunnelling between branches is in the conductivity, and is left out of the shares of the heat and of the medians.", "The grains' walls are taken to scatter every phonon. The values by axis within one grain have the bulk crystal's tunnelling.", "An element's sites are numbered in the order in which the structure lists them.", "Wavevectors q are in the reciprocal axes of the conventional cell.", "The remaining notes are on the crystal's structure and ground state.", "The gap in r²SCAN+rVV10 is typically 20 to 30% too narrow, by our tests."], "caution": "Some of these results are doubtful; see the notes after them.", "values": {"conductivity_W_per_m_K": 1.2, "conductivity_by_axis_W_per_m_K": {"a": 1.3, "b": 1.3, "c": 1.1}, "isotopically_pure_conductivity_W_per_m_K": 1.2, "conductivity_in_100_nm_grains_W_per_m_K": 0.87, "conductivity_by_axis_within_one_100_nm_grain_W_per_m_K": {"a": 0.96, "b": 0.96, "c": 0.71}, "frequency_below_which_heat_is_carried_in_100_nm_grains_cm-1": {"50%": 33, "90%": 143}, "percent_of_heat_by_the_lowest_three_branches_in_100_nm_grains": 60, "lattice_thermal_diffusivity_mm2_per_s": 0.83, "isochoric_heat_capacity_MJ_per_m3_K": 1.49, "heat_carriers": {"median_free_path_nm": 40, "median_speed_km_per_s": 1.8, "median_lifetime_ps": 19, "percent_of_heat_capacity_that_carries_half_the_heat": 0.43}, "frequency_below_which_heat_is_carried_cm-1": {"50%": 26, "90%": 132}, "percent_of_heat_by_frequency_cm-1": {"0 to 20": 30, "20 to 40": 40, "40 to 60": 6, "60 to 80": 5, "80 to 100": 3, "100 to 120": 3, "120 to 140": 6, "140 to 160": 4, "over 160": 3}, "percent_of_heat_by_branch": {"1": 18, "2": 35, "3": 19, "4": 2, "5": 2, "6": 1, "7 to 30": 22}, "modes_that_carry_the_most_heat": [{"branch": 2, "at": "q = (1/9, 0, 1/5)", "equivalent_wavevectors": 8, "frequency_cm-1": 18, "speed_km_per_s": 2.2, "lifetime_ps": 55, "percent_of_heat": 5.7}, {"branch": 2, "at": "q = (1/9, 0, 0)", "equivalent_wavevectors": 4, "frequency_cm-1": 11, "speed_km_per_s": 2.1, "lifetime_ps": 110, "percent_of_heat": 5.6}, {"branch": 3, "at": "q = (1/9, 0, 0)", "equivalent_wavevectors": 4, "frequency_cm-1": 21, "speed_km_per_s": 3.8, "lifetime_ps": 29, "percent_of_heat": 4.7}, {"branch": 3, "at": "q = (1/9, 0, 1/5)", "equivalent_wavevectors": 8, "frequency_cm-1": 26, "speed_km_per_s": 3.0, "lifetime_ps": 23, "percent_of_heat": 4.7}, {"branch": 3, "at": "q = (0, 0, 1/5)", "equivalent_wavevectors": 2, "frequency_cm-1": 20, "speed_km_per_s": 3.1, "lifetime_ps": 58, "percent_of_heat": 4.0}, {"branch": 2, "at": "q = (1/9, 1/9, 1/5)", "equivalent_wavevectors": 8, "frequency_cm-1": 22, "speed_km_per_s": 2.1, "lifetime_ps": 36, "percent_of_heat": 3.2}, {"branch": 2, "at": "q = (2/9, 1/9, 1/5)", "equivalent_wavevectors": 16, "frequency_cm-1": 26, "speed_km_per_s": 1.6, "lifetime_ps": 29, "percent_of_heat": 2.4}, {"branch": 2, "at": "q = (0, 0, 1/5)", "equivalent_wavevectors": 2, "frequency_cm-1": 12, "speed_km_per_s": 1.9, "lifetime_ps": 91, "percent_of_heat": 2.2}], "heat_capacity_weighted_anharmonic_linewidth_percent_of_frequency": 4.3, "that_linewidth_without_four_phonon_scattering_percent": 1.9, "cubic_forces_at_classical_thermal_displacements_percent_of_harmonic": 26, "four_phonon_percent_of_heat_carrying_phonons_scattering": 34, "tunnelling_percent_of_conductivity": 11}, "structure": {"cell": {"a": 7.072, "c": 10.95}, "sites": [["Ga", "8b", 0, 0.2328, 0], ["Se", "4a", 0, 0, 0.6212], ["Se", "8b", 0, 0.2454, 0.22]], "relaxed_in": "r²SCAN+rVV10", "starting_structure": "a calculated one from the Open Quantum Materials Database"}, "ground_state": {"method": "r²SCAN+rVV10", "program": "dft", "energy_above_hull_meV_per_atom": 27, "magnetic_order": "none"}, "notes_on_the_results": {"notes": ["The conductivity would be 63% higher without four-phonon scattering, and unchanged in the relaxation-time approximation.", "Our own correction for the longest sound waves, which phono3py's mesh samples poorly, gives 15% of the conductivity.", "Tunnelling isn't calculated again for the mean values without four-phonon scattering, with one isotope of each element and in grains, but is held at 0.13 W/(m K).", "By the fitted force constants, the lowest optical mode at Γ is 51 cm⁻¹, moving the atoms mostly perpendicular to c, with 92% of its kinetic energy on Se (83% on Se1); and the lowest mode of the waves that double the cell, at q = (1/2, 0, 1/2), is 23 cm⁻¹, moving the atoms mostly perpendicular to c, with 70% of its kinetic energy on Se (37% on Se2 and 33% on Se1) and 30% on Ga. Under 40 cm⁻¹ the fit can be off by tens of cm⁻¹, and can hide a weak instability.", "At 600 K its phonons are strongly damped. Heat then also shifts their frequencies, which is left out, and can change the value by a third or more.", "A separate calculation of its harmonic spectrum, by frozen waves, found no imaginary mode at its own wavevectors.", "The remaining notes are on the crystal's structure and ground state.", "The crystal lies 27 meV per atom above another structure of this formula, a measured one (COD 2020137) in space group Cc."]}, "run_times": {"this_property": ["Drawing of randomly displaced supercells: 2 s on 4 vCPUs (AMD EPYC).", "r²SCAN+rVV10 single point, 132 runs: from 10 s (30 atoms, 9 k-points) to 38 s (50 atoms, 12 k-points) on 16 vCPUs (AMD EPYC), summing to 43 min.", "r²SCAN DFPT permittivity and Born charges with their ground state (10 atoms, 75 k-points, further k-points of its own for the field's response): 41 s on 16 vCPUs (AMD EPYC).", "phono3py and FourPhonon, phonon Boltzmann transport with three-phonon scattering and randomly sampled four-phonon processes, after a fit of force constants to given forces (10 atoms, 810 three-phonon q-points): 1.8 min on 16 vCPUs (AMD EPYC).", "Together these used 12 vCPU-hours."]}}